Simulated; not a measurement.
{"defect": "Ge in place of Si", "place": "2.6 Å into the amorphous SiO₂ from interface 2, monoclinic HfO₂(001) over amorphous SiO₂", "stack": "monoclinic HfO₂(001) on amorphous SiO₂", "series": ["Ge on the Si site of amorphous SiO₂ in a stack of monoclinic HfO₂(001) on amorphous SiO₂, by its depth at interface 2, monoclinic HfO₂(001) over amorphous SiO₂"], "model": "The clean cell has 267 atoms and is 11.5 × 11.6 Å in the plane. It repeats 13 Å of monoclinic HfO₂ and 14 Å of amorphous SiO₂, with no vacuum. The periodic stack has 13 Å of monoclinic HfO₂(001), at its own lattice, and 14 Å of amorphous SiO₂, with two abrupt interfaces and no hydrogen. The glass was melted and quenched between the crystal's faces, with springs to keep the crystal whole, on the learned potential NEP89, and then annealed on the learned potential PET-MAD, while a restraint kept the layers from polarising along the normal. This one was chosen from 8 that r²SCAN relaxed, by their energies, gaps, built-in fields and odd coordinations. r²SCAN aged it by keeping whichever of 377 local disturbances lowered it, and relaxed its atoms and its period. It is one model of many possible local structures.", "method": "Plane-wave PAW DFT in our DFT code, with waves that fade out about a cutoff of 510 eV and end at 561, the one k-point (¼, ¼, ¼) and 0.01 eV of Gaussian smearing. The meta-GGA r²SCAN and the screened hybrid HSE06 each relaxed all the atoms, at a fixed lattice. The learned potential PET-MAD, which knows no charge, relaxed 48 starts near this site and proposed 12 forms. Rough neutral single points, and then the relaxed states' orbitals, suggested which charges could be stable with the Fermi level between about -0.6 and 6.9 eV on HSE06's scale below. No charge past ±4 was tried, nor past ±2 in a cell that differs from the clean one only by an O atom or an added H. r²SCAN relaxed the likeliest forms, and some that were built by rule, with the charge +4, +3, +2, +1, 0, −1 or −2. In each charge that it held, it also relaxed any new form among the lowest two that another learned potential found from those forms and 32 or more distortions. That search had two rounds, whose starts and forms are counted together, repeats included. The second had more and other distortions, and handed up to twice as many forms to r²SCAN. HSE06 relaxed the lowest of them and further starts, with the charge +2, +1, 0, −1 or −2. Each charge's lowest state was then solved again, in every functional, with a free spin and a search for lower electronic states. A charge counts only if it stays at the defect. Its periodic images are removed by this study's own solution of Komsa and Pasquarello's model, with a Gaussian charge and a fitted dipole between layers of calculated permittivity, lined up at the far atoms. As a check, HSE06 relaxed each state again in a cell of twice the area, without that search. A layer's band edges are calculated apart, in the same functional on a k-mesh, and lined up by the potential at its inner atoms. They are the bulk material's, and lack a thin layer's confinement, though a monolayer's are those of the lone sheet. A crystal's have r²SCAN's shift from spin–orbit coupling, which nothing else has, and a glass's lie in the tails of its bands. No energy has vibrations or temperature.", "known_errors": "Against 10 measured levels of dangling bonds at Si and SiC under SiO₂, HSE06 was 0.58 eV off on average (28% of the gap). That failed our check, as it did no better between like cases than predicting no change. On Si its +1/0 levels were on average 0.31 eV too low (28%), and its 0/−1 levels 0.13 eV too high (12%). On SiC those of a C adatom over a second-layer C, which may not be the measured centre, were 2.01 eV too high (62%). Against 46 measured levels of main-group defects in bulk crystals, placed in the middle of such stacks' channels, HSE06 gave a value for 43, and was 0.13 eV off on average (7% of the gap). That missed our marks, but beat predicting no change between like cases. Against 24 measured levels of transition metals placed likewise, HSE06 was 0.18 eV off on average (13% of the gap). That passed our check. Against 9 measured levels in insulators, which are less surely assigned, HSE06 gave a value for 7, and was 0.54 eV off on average (8% of the insulator's calculated gap), mostly too low. That missed our marks, but beat predicting no change between like cases. Against 36 measured valence offsets at insulators, HSE06 was 0.73 eV off on average (36% of their size), mostly too low. That missed our marks, but beat predicting no change between like cases. HSE06's isotropic hyperfine couplings were a median of 22% from 9 measured ones. That missed our marks, but beat predicting no change between like cases. This stack's HSE06 barrier for holes from monoclinic HfO₂ into amorphous SiO₂, as a mean over its interfaces, is 0.44 eV (43%) under the median of 2 laboratories' measurements. A 4×4 k-mesh moved r²SCAN's formation energies of seven defects by up to 0.03 eV (about 1%) in a stack on Si that is 12 Å wide, and a Si vacancy's by 0.18 eV (about 5%) in one of 11 Å. The search for forms had one round unless the method says two, and it can miss a lower one, above all in a glass. After one round, a harder search put some charge over 0.1 eV lower in r²SCAN in 18 of 70 random defects, by 0.55 eV on average (19% of those formation energies) and up to 1.3. After two, a third round did so in 8 of 50 others, by 0.47 eV on average (23% of those formation energies) and up to 1.0. A state with fewer than two unpaired electrons had our DFT code's light search for lower electronic states, and its standard one lowered none of 180 such states. In 139 defects, VASP's r²SCAN levels on the same structures differed by 0.02 eV on average (0.8% of the first layer's HSE06 gap).", "notes": ["The defect may have further levels in its own layer's wider gap, since a charge whose orbital lies in the bands of monoclinic HfO₂ can't be kept on it here."], "conventions": "Edges, levels and orbitals count from each functional's own valence edge of monoclinic HfO₂, where that layer comes nearest to the defect. A formation energy has the Fermi level there, and exchanges atoms with Ge and Si. A solid element has its r²SCAN structure, a dense k-mesh, and no spin unless it's Cr, Mn, Fe, Co or Ni. Atoms keep their numbers in the clean stack. The near atoms' places count from the defect's centre, with z across the layers. Each is at its periodic image nearest that, so a bond may cross the cell's edge. An IAO charge is an atom's charge in our DFT code's intrinsic atomic orbitals. A distortion includes any shift of whole layers against each other, which so small a cell can exaggerate.", "the_site_in_the_clean_stack_in_HSE06": {"atoms": [{"atom": "Si182", "bonds_angstrom": ["O 1.597", "O 1.608", "O 1.622", "O 1.634"], "bond_angles_degrees": [106.9, 107.1, 107.3, 107.5, 109.3, 118.3], "iao_charge": 1.84}]}, "band_edges_eV": {"HSE06": {"monoclinic HfO₂": {"valence": 0.0, "conduction": 5.68}, "amorphous SiO₂": {"valence": -0.61, "conduction": 6.86}}, "HISS": {"monoclinic HfO₂": {"valence": 0.0, "conduction": 6.51}, "amorphous SiO₂": {"valence": -0.67, "conduction": 7.87}}, "TASK": {"monoclinic HfO₂": {"valence": 0.0, "conduction": 5.51}, "amorphous SiO₂": {"valence": -0.54, "conduction": 7.96}}, "r²SCAN": {"monoclinic HfO₂": {"valence": 0.0, "conduction": 4.58}, "amorphous SiO₂": {"valence": -0.5, "conduction": 5.86}}, "G₀W₀ from HSE06, in the bulk crystal, on HSE06's scale, with no like correction to the defect's levels": {"known_error": "G₀W₀'s edges aren't shown to be better than the hybrids'. It has no vertex terms or vibrations, its gap of Si is 1.41 eV, or 26% over the 1.12 measured at room temperature, and a start from r²SCAN made seven crystals' gaps 6 to 15% narrower.", "monoclinic HfO₂": {"valence": -0.84, "conduction": 5.76}}}, "lowest held charges as the Fermi level rises through the gap of monoclinic HfO₂": {"HSE06": ["+1", "0", "−2"], "HISS": ["+1", "0", "−2"], "TASK": ["+1", "0", "−2"], "r²SCAN": ["+1", "0", "−2"]}, "charge_transition_levels": [{"charges": "+1/0", "eV": {"HSE06": 0.78, "HISS": 1.3, "TASK": 0.19, "r²SCAN": 0.16}, "against monoclinic HfO₂": {"in the gap": ["HSE06", "HISS", "TASK", "r²SCAN"]}, "in_HSE06": {"both_charges_can_be_the_lowest": true, "from the edges of monoclinic HfO₂, eV": {"over_valence": 0.78, "under_conduction": 4.9}, "from the edges of amorphous SiO₂, eV": {"over_valence": 1.38, "under_conduction": 6.09}, "at the fixed atoms of charge +1": {"vertical_level_eV": 2.38, "relaxation_energy_eV": 1.6}}}, {"charges": "0/−1", "eV": {"HSE06": 5.34, "HISS": 6.16, "TASK": 5.22, "r²SCAN": 4.43}, "against monoclinic HfO₂": {"in the gap": ["HSE06", "HISS", "TASK", "r²SCAN"]}, "in_HSE06": {"both_charges_can_be_the_lowest": false, "mass_weighted_distortion_angstrom_root_u": 6.1, "note": "The two charges differ in their bonds, so the distortion and any relaxation energy include that rebonding, which may have a barrier.", "from the edges of monoclinic HfO₂, eV": {"over_valence": 5.34, "under_conduction": 0.34}, "from the edges of amorphous SiO₂, eV": {"over_valence": 5.95, "under_conduction": 1.52}, "at the fixed atoms of charge −1": {"vertical_level_eV": 2.51, "relaxation_energy_eV": 2.83}, "eV in a cell of twice the area": 5.36}}, {"charges": "0/−2", "eV": {"HSE06": 4.3, "HISS": 5.02, "TASK": 4.07, "r²SCAN": 3.46}, "against monoclinic HfO₂": {"in the gap": ["HSE06", "HISS", "TASK", "r²SCAN"]}, "in_HSE06": {"both_charges_can_be_the_lowest": true, "mass_weighted_distortion_angstrom_root_u": 10.7, "note": "The two charges differ in their bonds, so the distortion and any relaxation energy include that rebonding, which may have a barrier.", "from the edges of monoclinic HfO₂, eV": {"over_valence": 4.3, "under_conduction": 1.38}, "from the edges of amorphous SiO₂, eV": {"over_valence": 4.91, "under_conduction": 2.56}, "eV in a cell of twice the area": 4.32}}, {"charges": "−1/−2", "eV": {"HSE06": 3.27, "HISS": 3.88, "TASK": 2.92, "r²SCAN": 2.5}, "against monoclinic HfO₂": {"in the gap": ["HSE06", "HISS", "TASK", "r²SCAN"]}, "in_HSE06": {"both_charges_can_be_the_lowest": false, "mass_weighted_distortion_angstrom_root_u": 7.9, "note": "The two charges differ in their bonds, so the distortion and any relaxation energy include that rebonding, which may have a barrier.", "from the edges of monoclinic HfO₂, eV": {"over_valence": 3.27, "under_conduction": 2.42}, "from the edges of amorphous SiO₂, eV": {"over_valence": 3.87, "under_conduction": 3.6}, "at the fixed atoms of charge −2": {"vertical_level_eV": 1.3, "relaxation_energy_eV": 1.97}, "eV in a cell of twice the area": 3.28}}], "U = E(q+1) + E(q−1) − 2E(q), in eV, by q": {"0": {"HSE06": 4.57, "HISS": 4.86, "TASK": 5.03, "r²SCAN": 4.27}, "−1": {"HSE06": -2.08, "HISS": -2.28, "TASK": -2.31, "r²SCAN": -1.93}}, "charge_states": [{"charge": "+1", "formation_energy_eV": {"HSE06": 3.0, "HISS": 2.67, "r²SCAN": 3.7}, "in_HSE06": {"net_spin_moment_mu_B": 1, "atoms": [{"atom": "Ge268", "bonds_angstrom": {"O208": 1.704, "O148": 1.716, "O150": 1.742, "O230": 1.772}, "bond_angles_degrees": [104.6, 106.9, 107.6, 107.8, 109.8, 119.2], "iao_charge": 1.71}, {"atom": "O143", "bonds_angstrom": {"Hf2": 2.059, "Hf8": 2.188}, "bond_angles_degrees": [108.9], "iao_charge": -0.46, "iao_charge_in_the_clean_stack": -0.7}], "new_bonds_angstrom": {"Hf2–O230": 2.68, "O148–Ge268": 1.72, "O150–Ge268": 1.74, "O208–Ge268": 1.7, "O230–Ge268": 1.77}, "largest_move_of_a_host_atom_angstrom": {"within 5 Å": 0.27, "beyond": 0.25}, "hirshfeld_spins": {"O143": 0.74, "O234": 0.15}, "hyperfine_couplings_MHz": [{"atom": "O143", "isotope": "O-17", "isotropic": -44.7, "principal_values": [-287.8, 76.5, 77.2]}, {"atom": "O234", "isotope": "O-17", "isotropic": -45.7, "principal_values": [-101.7, -18.1, -17.4]}, {"atom": "O131", "isotope": "O-17", "isotropic": -17.5, "principal_values": [-32.6, -10.1, -9.9]}, {"atom": "Hf2", "isotope": "Hf-177", "isotropic": -17.4, "principal_values": [-20.8, -19.4, -12.1]}], "localised_orbitals": [{"eV": 1.84, "spin": "down", "filling": 0.0, "share_on_the_near_atoms": 0.7, "largest_shares": {"O143": 0.66, "O234": 0.14}}], "included_correction_for_periodic_images_eV": 0.03, "near_atoms_angstrom": {"Ge268": [-0.01, -0.04, 0.04], "O148": [-0.35, 1.62, 0.3], "O150": [1.04, -0.5, -1.27], "O208": [-1.47, -0.91, -0.13], "O230": [0.7, -0.66, 1.55], "Si156": [-2.37, -0.94, -1.49], "Si172": [2.29, -0.45, 1.87], "O222": [-1.84, 0.22, -2.49], "Si154": [0.99, -1.64, -2.45], "Si173": [-0.1, 2.86, 1.32], "O229": [3.22, -1.21, 0.8], "O139": [2.75, 1.06, 2.05], "O236": [0.36, -3.04, -1.89], "O258": [0.58, 2.27, 2.74], "O210": [0.06, -1.13, -3.67], "O198": [-2.18, -2.43, -2.09], "O131": [-1.81, 0.23, 3.43], "O143": [-1.37, -2.41, 2.78], "Hf2": [0.38, -2.06, 3.82], "Hf8": [-2.78, -3.44, 4.1]}}, "higher_forms_without_the_electronic_search": {"r²SCAN": [{"eV_higher": 0.63, "net_spin_moment_mu_B": 1, "new_bonds_angstrom": {"Hf2–O230": 2.38, "O131–Ge268": 1.81, "O148–Ge268": 1.73, "O208–Ge268": 1.71, "O230–Ge268": 1.8}}]}}, {"charge": "0", "formation_energy_eV": {"HSE06": 3.78, "HISS": 3.97, "r²SCAN": 3.86}, "in_HSE06": {"net_spin_moment_mu_B": 0, "atoms": [{"atom": "Ge268", "bonds_angstrom": {"O208": 1.707, "O148": 1.718, "O230": 1.745, "O150": 1.748}, "bond_angles_degrees": [104.7, 106.3, 107.5, 107.7, 109.8, 119.7], "iao_charge": 1.71}], "new_bonds_angstrom": {"O148–Ge268": 1.72, "O150–Ge268": 1.75, "O208–Ge268": 1.71, "O230–Ge268": 1.74}, "largest_move_of_a_host_atom_angstrom": {"within 5 Å": 0.17, "beyond": 0.07}, "included_correction_for_periodic_images_eV": 0.0, "near_atoms_angstrom": {"Ge268": [0.0, 0.0, 0.0], "O208": [-1.44, -0.91, -0.15], "O148": [-0.38, 1.66, 0.26], "O230": [0.75, -0.6, 1.45], "O150": [1.01, -0.46, -1.35], "Si156": [-2.37, -0.97, -1.47], "Si172": [2.32, -0.4, 1.84], "Si154": [0.96, -1.64, -2.48], "O222": [-1.88, 0.18, -2.5], "Si173": [-0.12, 2.87, 1.32], "O229": [3.31, -1.12, 0.79], "O236": [0.35, -3.04, -1.87], "O258": [0.56, 2.27, 2.73], "O139": [2.77, 1.11, 2.03], "O210": [0.01, -1.19, -3.7], "O131": [-1.9, 0.43, 3.37], "O198": [-2.18, -2.47, -2.07]}}, "change of HSE06's formation energy in a cell of twice the area, eV": 0.0, "higher_forms_without_the_electronic_search": {"r²SCAN": [{"eV_higher": 2.1, "net_spin_moment_mu_B": 0, "new_bonds_angstrom": {"Hf2–O230": 2.36, "O131–Ge268": 1.85, "O148–Ge268": 1.72, "O208–Ge268": 1.68, "O230–Ge268": 1.77}}]}}, {"charge": "−1", "formation_energy_eV": {"HSE06": 9.12, "HISS": 10.14, "r²SCAN": 8.29}, "in_HSE06": {"net_spin_moment_mu_B": 1, "atoms": [{"atom": "Ge268", "bonds_angstrom": {"O208": 1.763, "O148": 1.799, "O150": 1.846, "O230": 2.095}, "bond_angles_degrees": [90.6, 95.6, 97.6, 105.9, 122.4, 129.8], "iao_charge": 1.28}], "new_bonds_angstrom": {"Hf2–O230": 2.22, "O148–Ge268": 1.8, "O150–Ge268": 1.85, "O208–Ge268": 1.76, "O230–Ge268": 2.1}, "largest_move_of_a_host_atom_angstrom": {"within 5 Å": 0.71, "beyond": 0.24}, "hirshfeld_spins": {"Ge268": 0.42, "O230": 0.14, "O150": 0.12, "O148": 0.11}, "hyperfine_couplings_MHz": [{"atom": "Ge268", "isotope": "Ge-73", "isotropic": -741.0, "principal_values": [-770.7, -726.6, -725.7]}, {"atom": "O230", "isotope": "O-17", "isotropic": -170.0, "principal_values": [-216.5, -147.0, -146.6]}, {"atom": "O150", "isotope": "O-17", "isotropic": -171.4, "principal_values": [-207.2, -153.8, -153.2]}, {"atom": "O148", "isotope": "O-17", "isotropic": -76.9, "principal_values": [-115.2, -58.0, -57.6]}], "localised_orbitals": [{"eV": 3.38, "spin": "up", "filling": 1.0, "share_on_the_near_atoms": 0.93, "largest_shares": {"Ge268": 0.4, "O230": 0.15, "O150": 0.12, "O148": 0.12}}, {"eV": 5.7, "spin": "down", "filling": 0.0, "share_on_the_near_atoms": 0.88, "largest_shares": {"Ge268": 0.38, "O230": 0.14, "O150": 0.11, "O148": 0.1}}], "included_correction_for_periodic_images_eV": 0.1, "near_atoms_angstrom": {"Ge268": [0.26, 0.03, 0.05], "O208": [-1.23, -0.89, -0.1], "O148": [-0.49, 1.65, 0.32], "O150": [0.95, -0.47, -1.59], "O230": [0.59, -0.77, 1.95], "Si156": [-2.23, -0.92, -1.36], "Si172": [2.21, -0.49, 1.96], "O222": [-1.81, 0.17, -2.49], "Si173": [-0.16, 2.88, 1.3], "Si154": [0.9, -1.72, -2.59], "O229": [3.16, -1.21, 0.87], "O139": [2.68, 1.03, 2.12], "O258": [0.53, 2.32, 2.74], "O236": [0.35, -3.12, -1.92], "O198": [-2.17, -2.43, -1.99], "O131": [-1.95, 0.37, 3.5], "O210": [-0.1, -1.37, -3.83]}}, "change of HSE06's formation energy in a cell of twice the area, eV": 0.02}, {"charge": "−2", "formation_energy_eV": {"HSE06": 12.38, "HISS": 14.02, "r²SCAN": 10.79}, "in_HSE06": {"net_spin_moment_mu_B": 0, "atoms": [{"atom": "Ge268", "bonds_angstrom": {"O208": 1.781, "O148": 1.804, "O150": 1.819, "Si172": 2.396}, "bond_angles_degrees": [96.1, 97.0, 107.2, 113.5, 117.1, 124.4], "iao_charge": 1.15}], "new_bonds_angstrom": {"Hf2–O230": 2.14, "Hf7–O230": 2.14, "O148–Ge268": 1.8, "O150–Ge268": 1.82, "Si172–Ge268": 2.4, "O208–Ge268": 1.78}, "largest_move_of_a_host_atom_angstrom": {"within 5 Å": 1.57, "beyond": 0.25}, "localised_orbitals": [{"eV": 2.07, "spin": "both", "filling": 1.0, "share_on_the_near_atoms": 0.91, "largest_shares": {"Ge268": 0.26, "O230": 0.18, "Si172": 0.12, "O148": 0.09}}], "included_correction_for_periodic_images_eV": 0.27, "near_atoms_angstrom": {"Ge268": [0.43, -0.03, 0.1], "O208": [-1.13, -0.87, -0.04], "O148": [-0.23, 1.64, 0.26], "O150": [1.02, -0.41, -1.58], "Si156": [-2.16, -0.87, -1.26], "Si172": [1.99, -0.35, 1.9], "O230": [0.44, -0.16, 2.77], "O222": [-1.77, 0.21, -2.42], "Si173": [-0.09, 2.9, 1.26], "Si154": [0.93, -1.67, -2.56], "O229": [3.17, -1.09, 0.91], "O139": [2.7, 1.11, 2.09], "O236": [0.37, -3.07, -1.88], "O258": [0.56, 2.47, 2.74], "O198": [-2.13, -2.37, -1.93], "O210": [-0.08, -1.32, -3.79], "O131": [-2.1, 0.34, 3.7]}}, "change of HSE06's formation energy in a cell of twice the area, eV": 0.04, "higher_forms_without_the_electronic_search": {"r²SCAN": [{"eV_higher": 0.24, "net_spin_moment_mu_B": 0, "new_bonds_angstrom": {"Hf2–O230": 2.14, "Hf7–O230": 2.41, "O148–Ge268": 1.79, "O150–Ge268": 1.81, "Si172–Ge268": 2.34, "O208–Ge268": 1.77}, "broken_bonds_angstrom": {"Si172–O193": 2.99}}, {"eV_higher": 0.82, "net_spin_moment_mu_B": 0, "new_bonds_angstrom": {"Hf2–O230": 2.13, "Hf7–O230": 2.05, "O148–Ge268": 1.77, "O150–Ge268": 1.83, "Si156–Ge268": 2.37, "Si172–O208": 1.67, "O208–Ge268": 1.74}, "broken_bonds_angstrom": {"Si156–O208": 3.75}}]}}], "to_add_to_HSE06's_formation_energies_eV": {"with Si from amorphous SiO₂ that is in equilibrium with the element O": -8.58}, "charges_tried_and_not_held": {"HSE06": {"+2": "the charge or a change of bonds went elsewhere in the stack"}, "r²SCAN": {"+4": "the charge or a change of bonds went elsewhere in the stack", "+3": "a hole lay in the stack's own filled states, wholly or in part", "+2": "the charge or a change of bonds went elsewhere in the stack"}}, "agreement_of_the_functionals": {"formation_energies_of_one_sign": "4 of 4"}, "run_times": ["r²SCAN relaxation in our DFT code (267 atoms): 128 s on 16 vCPUs (AMD EPYC).", "search of the defect's forms with the learned potential PET-MAD, 2 runs (267 atoms): 150 to 253 s each on 16 vCPUs (AMD EPYC).", "r²SCAN single point with a search for lower states in our DFT code (267 atoms): 174 s on 32 vCPUs (AMD EPYC).", "r²SCAN rough single points on the proposed forms in our DFT code, 2 runs (267 atoms): 134 to 297 s each on 16 vCPUs (AMD EPYC 9755).", "r²SCAN relaxation in our DFT code, 21 runs (267 atoms): 13 to 59 s each on one H100.", "relaxations with a learned potential, and not DFT, 7 runs (267 atoms): 7 to 15 s each on one shared H100.", "r²SCAN single point with a search for lower states in our DFT code, 4 runs (267 atoms): 19 to 30 s each on one H100.", "HSE06 relaxation in our DFT code (267 atoms): 445 s on 32 vCPUs (AMD EPYC).", "HSE06 single point with a search for lower states in our DFT code (267 atoms): 61 s on one H200.", "HSE06 relaxation in our DFT code, 10 runs (267 to 534 atoms): 21 to 162 s each on one H100.", "HSE06 single point with a search for lower states in our DFT code, 8 runs (267 atoms): 57 to 513 s each on one H100.", "HISS single point with a search for lower states in our DFT code, 4 runs (267 atoms): 81 to 118 s each on one H100.", "HISS single point with a search for lower states in our DFT code (267 atoms): 89 s on one H200.", "TASK single point with a search for lower states in our DFT code, 4 runs (267 atoms): 19 to 36 s each on one H100.", "TASK single point with a search for lower states in our DFT code (267 atoms): 20 s on one H200."]}